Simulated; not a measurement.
{"formula": "SrCa2YPd", "space_group": "P4/mmm", "property": "plasma frequency and Fermi velocity", "method": {"name": "r²SCAN", "program": "The DFT code and BoltzTraP2 26.3.1", "known_error": "In our tests on 28 metals, its plasma frequencies missed the measured ones by 13% in the median and were mostly too high, most of all in the magnets Fe and FeSn, at 1.7 and 2.6 times the measured."}, "notes": ["BoltzTraP2 interpolated the bands from 120 irreducible k-points. The sums over the Fermi surface are at 300 K, without spin–orbit coupling. The plasma frequency is Drude's, unscreened. All electrons are taken to have one mean free path λ, which isn't calculated. Correlations that make electrons heavier are left out."], "structure": {"cell": {"a": 5.786, "c": 5.482}, "sites": [["Sr", "1a", 0, 0, 0], ["Ca", "2e", 0, 0.5, 0.5], ["Y", "1c", 0.5, 0.5, 0], ["Pd", "1d", 0.5, 0.5, 0.5]], "relaxed_in": "r²SCAN", "starting_structure": "a calculated one from the Alexandria database"}, "values": {"plasma_frequency_eV": 2.63, "rms_fermi_velocity_1e5_m_per_s": 4.07, "resistivity_times_mean_free_path_1e-16_ohm_m2": 30.9, "lowest_plasma_frequency_eV": 2.36, "highest_plasma_frequency_eV": 3.09, "resistivity_times_mean_free_path_along_best_axis_1e-16_ohm_m2": 22.2, "resistivity_times_mean_free_path_along_worst_axis_1e-16_ohm_m2": 38.4}, "ground_state": {"method": "r²SCAN", "program": "dft", "energy_above_hull_meV_per_atom": 97, "magnetic_order": "none"}, "notes_on_the_results": {"notes": ["The plasma frequency is 2.36 eV in the ab plane and 3.09 along c, with a root mean square of 2.63. On their own k-mesh, these sums have 0.59 states per eV and atom at the Fermi level.", "The resistivity times λ is 38.4 × 10⁻¹⁶ Ω m² in the ab plane and 22.2 along c, with a harmonic mean of 30.9."]}, "run_times": {"this_property": ["r²SCAN single point with band energies, 2 runs (5 atoms, 250 k-points): 12 s (bands at 54 k-points) and 12 s (bands at 120 k-points) on 4 vCPUs (AMD EPYC).", "r²SCAN single point with band energies (5 atoms, 250 k-points, bands at 320 k-points): 8 s on 16 vCPUs (AMD EPYC).", "BoltzTraP2, band interpolation and Boltzmann transport, 2 runs (5 atoms, 6 bands): 3 s (120 irreducible k-points) and 4 s (54 irreducible k-points) on 4 vCPUs (AMD EPYC).", "Together these used 4.2 vCPU-minutes."]}}